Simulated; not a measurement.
{"formula": "PtScF7", "space_group": "P2_1/c", "property": "spin–orbit splittings at the band edges", "method": {"name": "r²SCAN with spin–orbit coupling", "program": "dft", "known_error": "In our tests on 11 semiconductors with no atom heavier than tellurium, r²SCAN's split-off energies were typically 5% under the measured ones (in Carrier and Wei, arXiv:cond-mat/0403409), while its gaps are usually too narrow, and its spin splittings have had only one test against measurement (Sakano et al., arXiv:1205.3005)."}, "notes": ["The bands, and so the gap, were made self-consistent with spin–orbit coupling, with no atom moved.", "The crystal has an inversion, which with time reversal keeps every level twofold, so no band's spins are split.", "The remaining notes are on the crystal's structure and ground state.", "In our tests on compounds of Rh, Ir, Pd, Pt or Au with oxygen or a halogen, the gap in r²SCAN was typically 30 to 50% narrower than HSE06's, which may itself be too wide.", "With spin–orbit coupling a gap in r²SCAN is usually too narrow, so it needn't be nearer the real one than the gap without."], "caution": "The crystal's structure or ground state is in some doubt; see the notes after the results.", "values": {"r²SCAN_gap_without_the_coupling_eV": 2.72, "r²SCAN_gap_with_the_coupling_eV": 2.58, "valence_top_at": "Γ", "conduction_bottom_at": "Γ", "valence_spin_splitting_meV": 0, "valence_spin_splitting_coefficient_α_eV_Å": 0, "conduction_spin_splitting_meV": 0, "conduction_spin_splitting_coefficient_α_eV_Å": 0}, "structure": {"cell": {"a": 8.297, "b": 5.234, "c": 11.494, "beta": 116.33}, "sites": [["Pt", "4e", 0.2302, 0.2333, 0.4572], ["Sc", "4e", 0.3168, 0.7333, 0.2369], ["F", "4e", 0.0293, 0.7005, 0.1395], ["F", "4e", 0.1994, 0.0714, 0.0879], ["F", "4e", 0.2142, 0.5379, 0.3574], ["F", "4e", 0.2429, 0.5849, 0.0483], ["F", "4e", 0.2499, 0.0432, 0.3181], ["F", "4e", 0.4712, 0.0873, 0.7674], ["F", "4e", 0.4882, 0.2544, 0.5514]], "relaxed_in": "r²SCAN", "starting_structure": "a guess, made by putting other elements into another crystal's structure, and relaxing or resizing it with learned potentials"}, "ground_state": {"method": "r²SCAN", "program": "dft", "energy_above_hull_meV_per_atom": 0, "magnetic_order": "none"}, "notes_on_the_results": {"notes": ["Without the coupling, neither edge is a threefold level that lies clear of the other bands, so no split-off energy is given.", "The remaining notes are on the crystal's structure and ground state.", "The ground state's band edges weren't searched for again with spin–orbit coupling, so its gap with that may be too wide."]}, "run_times": {"this_property": ["r²SCAN+SOC single point with band energies (36 atoms, 24 k-points, with a search for the band edges over many further k-points): 30 s on 16 vCPUs (AMD EPYC)."]}}